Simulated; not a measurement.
{"formula": "LaSc3Au2", "space_group": "Pmc2_1", "property": "electric field gradients and quadrupole couplings", "method": {"name": "r²SCAN", "program": "dft", "known_error": "These runs use's own PAW data, which differ from the ground state's."}, "notes": ["The gradients are for atoms at rest. Vzz is the tensor's principal value of largest size. A coupling is the size of eQVzz/h, for the isotope's tabulated quadrupole moment Q (Stone, IAEA, INDC(NDS)-0833, 2021). A site's number counts its element's sites in the structure's order.", "Spin–orbit coupling is left out, which can move the gradients at and beside Au. In our tests it moved some heavy elements' by next to nothing, and Bi's in Bi₂Se₃ by over half."], "caution": "Some of these results are doubtful; see the notes after them.", "structure": {"cell": {"a": 4.742, "b": 8.655, "c": 6.901}, "sites": [["La", "2a", 0, 0.0696, 0], ["Sc", "2a", 0, 0.3413, 0.36], ["Sc", "2b", 0.5, 0.1909, 0.6624], ["Sc", "2b", 0.5, 0.4369, 0.0277], ["Au", "2a", 0, 0.3584, 0.7525], ["Au", "2b", 0.5, 0.1683, 0.2669]], "relaxed_in": "r²SCAN", "starting_structure": "a calculated one from the Alexandria database"}, "values": {"sites": {"La": {"Vzz_1e21_V_per_m2": 10.9, "asymmetry": 0.3, "isotope": "139La", "quadrupole_coupling_size_MHz": 54.3, "highest_NQR_line_MHz": 11.5}, "Sc1": {"Vzz_1e21_V_per_m2": 2.18, "asymmetry": 0.31, "isotope": "45Sc", "quadrupole_coupling_size_MHz": 11.6, "highest_NQR_line_MHz": 2.46}, "Sc2": {"Vzz_1e21_V_per_m2": 1.3, "asymmetry": 0.09, "isotope": "45Sc", "quadrupole_coupling_size_MHz": 6.89, "highest_NQR_line_MHz": 1.48}, "Sc3": {"Vzz_1e21_V_per_m2": -1.21, "asymmetry": 0.41, "isotope": "45Sc", "quadrupole_coupling_size_MHz": 6.44, "highest_NQR_line_MHz": 1.36}, "Au1": {"Vzz_1e21_V_per_m2": -23.2, "asymmetry": 0.86, "Vzz_axis": "along a", "isotope": "197Au", "quadrupole_coupling_size_MHz": 307, "highest_NQR_line_MHz": 171}, "Au2": {"Vzz_1e21_V_per_m2": 17.3, "asymmetry": 0.66, "Vzz_axis": "along c (towards a neighbouring Sc)", "isotope": "197Au", "quadrupole_coupling_size_MHz": 229, "highest_NQR_line_MHz": 123}}}, "ground_state": {"method": "r²SCAN", "program": "dft", "energy_above_hull_meV_per_atom": 62, "magnetic_order": "none"}, "notes_on_the_results": {"notes": ["By Löwdin's projections in the DFT code, Au1's d orbitals hold 9.50 electrons, and dxy + dx²−y² − (dxz + dyz)/2 − dz² is 0.00, with z along the axis of Vzz; Au2's d orbitals hold 9.50 electrons, and dxy + dx²−y² − (dxz + dyz)/2 − dz² is 0.00, with z along the axis of Vzz. These counts move charge from anions to cations, so they compare only between sites with like neighbours, and to about 0.03 electron. A positive imbalance makes Vzz more positive, but uneven p orbitals, which aren't counted, often outweigh it.", "The gradient at Au1 and Au2 is less sure than the known error says. Those of linear gold(I) were 11 to 38% too small, and those of square-planar gold(III) up to 1.9 mm/s off, most of all where the measured one is near zero.", "At La, Sc1, Sc2 and Sc3, a coarser mesh of k-points may change the gradient by up to a quarter, or by 0.04 × 10²¹ V/m² where it is small.", "Where the asymmetry is near 1, Vzz's sign and axis say little."]}, "run_times": {"this_property": ["r²SCAN single point with electric field gradients (12 atoms, 660 k-points): 3.5 min on 4 vCPUs (Intel Xeon).", "r²SCAN single point with electric field gradients on a coarser k-mesh as a check (12 atoms, 320 k-points): 2.2 min on 4 vCPUs (Intel Xeon).", "r²SCAN single point (12 atoms, 320 k-points): 43 s on 16 vCPUs (Intel Xeon).", "Together these used 34 vCPU-minutes."]}}